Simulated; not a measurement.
{"formula": "SrCaSe2", "space_group": "R-3m", "property": "orbital make-up of the electronic states", "method": {"name": "r²SCAN+rVV10, with Löwdin's projections of the states", "program": "our DFT code", "known_error": "In our tests on 61 crystals, our DFT code and VASP agreed within 0.05 eV on a centre and 1 point on a share nine times in ten, but another choice of orbitals often changes a share by 10 to 60% of itself, and typically moves a centre by 0.1 eV, or by 0.3 for an early metal's d and 0.7 for a metal's p."}, "notes": ["Our DFT code projects the states on free atoms' orbitals, made orthogonal by Löwdin's method, and our own script averages over energy, so counts and shares are approximate.", "A shell's centre is the mean energy of the middle 80% of its filled states, over all its element's atoms, and its marks are the means around their 10% and 90% points. Its count includes its share of the bonds, so a formally empty shell has one too.", "Energies are from the valence-band top, and states are counted down to −17 eV. A shell may have gaps between its marks, so its centre is a mean and needn't be a level. Weight in a distant band can pull a mark far out, and the centre too.", "The shares of the highest filled and the lowest empty state are means over any states that are degenerate with them. Those within 0.3 eV can differ, since a flatter band nearby can outweigh that state.", "The rest of the states lies in shells that aren't named, such as most elements' outer s, or in no orbital, as between the atoms. Most metals' empty p shells aren't projected on, so their neighbours' counts and shares take in part of that weight.", "The empty d shells of Sr and Ca are projected on for the shares, and not for the counts.", "The d shells of Sr and Ca are wide enough to take in part of the neighbours' states, so their weight in the filled states can be too high.", "These states are calculated without spin–orbit coupling, which would split Se 4p.", "The remaining notes are on the crystal's structure and ground state.", "The gap in r²SCAN+rVV10 is typically 20 to 30% too narrow, by our tests."], "structure": {"cell": {"a": 4.295, "c": 21.062}, "sites": [["Sr", "3a", 0, 0, 0], ["Ca", "3b", 0, 0, 0.5], ["Se", "6c", 0, 0, 0.2456]], "relaxed_in": "r²SCAN+rVV10", "starting_structure": "a calculated one from the Alexandria database"}, "values": {"filled_shells": {"Se 4p": {"electrons_per_atom": 5.5, "centre_eV": -1.37, "lower_mark_eV": -2.4, "upper_mark_eV": -0.7}}, "shares_within_0.3_eV_of_the_valence_band_top_percent": {"Se 4p": 94, "Sr 4d": 3, "Ca 3d": 2, "the rest": 1}, "shares_within_0.3_eV_of_the_conduction_band_bottom_percent": {"Sr 4d": 53, "Ca 3d": 41, "Se 4p": 2, "the rest": 4}, "shares_of_the_highest_filled_state_percent": {"Se 4p": 99, "the rest": 1}, "shares_of_the_lowest_empty_state_percent": {"Sr 4d": 55, "Ca 3d": 42, "the rest": 4}}, "ground_state": {"method": "r²SCAN+rVV10", "program": "our DFT code", "energy_above_hull_meV_per_atom": 10, "magnetic_order": "none"}, "run_times": {"this_property": ["Our DFT code, r²SCAN+rVV10 single point with density of states, 2 runs (4 atoms, 7×7×7 k-mesh, 15×15×15 k-mesh for the density of states): 9 to 15 s each on 16 vCPUs (AMD EPYC).", "Of these, the runs added for the analysis of the shells (methods run: r²SCAN+rVV10) used 4.0 vCPU-minutes.", "Of these, the runs added for the analysis of the band edges (methods run: r²SCAN+rVV10) used 2.4 vCPU-minutes.", "A calculation may also rest on runs that weren't added for it."]}}